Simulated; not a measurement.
{"formula": "Ba2Au6ZnSn", "space_group": "C2/m", "property": "plasma frequency and Fermi velocity", "method": {"name": "r²SCAN", "program": "The DFT code and BoltzTraP2 26.3.1", "known_error": "In our tests on 28 metals, its plasma frequencies missed the measured ones by 13% in the median and were mostly too high, most of all in the magnets Fe and FeSn, at 1.7 and 2.6 times the measured."}, "notes": ["BoltzTraP2 interpolated the bands from 4537 irreducible k-points. The sums over the Fermi surface are at 300 K, without spin–orbit coupling. The plasma frequency is Drude's, unscreened. All electrons are taken to have one mean free path λ, which isn't calculated. Correlations that make electrons heavier are left out."], "structure": {"cell": {"a": 12.604, "b": 6.298, "c": 8.466, "beta": 129.57}, "sites": [["Ba", "4i", 0.2508, 0, 0.6984], ["Au", "4i", 0.2453, 0, 0.119], ["Au", "8j", 0.0275, 0.2388, 0.7819], ["Zn", "2a", 0, 0, 0], ["Sn", "2d", 0, 0.5, 0.5]], "relaxed_in": "r²SCAN", "starting_structure": "a calculated one from the Alexandria database"}, "values": {"plasma_frequency_eV": 3.33, "rms_fermi_velocity_1e5_m_per_s": 5.96, "resistivity_times_mean_free_path_1e-16_ohm_m2": 27.9, "lowest_plasma_frequency_eV": 2.38, "highest_plasma_frequency_eV": 3.89, "resistivity_times_mean_free_path_along_best_axis_1e-16_ohm_m2": 21.2, "resistivity_times_mean_free_path_along_worst_axis_1e-16_ohm_m2": 48.4}, "ground_state": {"method": "r²SCAN", "program": "dft", "energy_above_hull_meV_per_atom": 74, "magnetic_order": "none"}, "notes_on_the_results": {"notes": ["The plasma frequency is 3.89 eV at 19° from the normal to the ab plane, 3.52 along b and 2.38 at 19° from a, with a root mean square of 3.33. On their own k-mesh, these sums have 0.31 states per eV and atom at the Fermi level.", "The resistivity times λ is 21.2 × 10⁻¹⁶ Ω m² at 18° from the normal to the ab plane, 25.3 along b and 48.4 at 18° from a, with a harmonic mean of 27.9."]}, "run_times": {"this_property": ["r²SCAN single point with band energies, 13 runs (10 atoms, 192 k-points): from 17 s (bands at 82 k-points) to 93 s (bands at 1,134 k-points) on 16 vCPUs, summing to 9.0 min.", "BoltzTraP2, band interpolation and Boltzmann transport, 4 runs (10 atoms, 5 bands): from 3 s (82 irreducible k-points) to 12 s (1,656 irreducible k-points) on 4 vCPUs (Intel Xeon), summing to 24 s.", "BoltzTraP2, band interpolation and Boltzmann transport (10 atoms, 5 bands, 4,537 irreducible k-points): 40 s on 32 vCPUs (Intel Xeon).", "Together these used 2.8 vCPU-hours."]}}